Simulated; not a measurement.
{"formula": "PbGa2O4", "space_group": "Ama2", "property": "Pockels effect", "method": {"name": "r²SCAN perturbation theory for χ⁽²⁾, the Raman tensors, the Born charges and the vibrations at Γ, in a clamped cell at 0 K and at low optical frequency", "program": "The DFT code, with our own scripts for combining those by Veithen, Gonze and Ghosez's formula", "known_error": "In our tests on ten bulk crystals with gaps over 1.5 eV in r²SCAN, a main entry was typically 16% from the measured one and 0.6 to 1.3 times it, but three or four times off against films of AlN and GaN, and other entries were rougher."}, "notes": ["r is in Voigt's notation, with x, y and z along a, b and c. Symmetry gives the entries that aren't listed, and all change sign in the inverted crystal.", "Each largest value is over all polarisations of the light and directions of the field. The field's sense, which isn't given, is the one that makes r positive, and its parts' signs follow that.", "A field E changes the refractive index n by −n³rE/2.", "Where a cation has a lone pair, as Pb, Bi and Sn can, r²SCAN can greatly overstate the polar distortion, as it did in PbTiO₃ and Sn₂P₂S₆.", "The values leave out spin–orbit coupling.", "The remaining notes are on the crystal's structure and ground state.", "The gap in r²SCAN is typically 20 to 30% too narrow, by our tests.", "With spin–orbit coupling a gap in r²SCAN is usually too narrow, so it needn't be nearer the real one than the gap without."], "structure": {"cell": {"a": 8.587, "b": 9.433, "c": 5.236}, "sites": [["Pb", "4b", 0.25, 0.028, 0], ["Ga", "8c", 0.0524, 0.1726, 0.4635], ["O", "4a", 0, 0, 0.3268], ["O", "4b", 0.25, 0.1898, 0.3223], ["O", "8c", 0.0608, 0.1839, 0.8125]], "relaxed_in": "r²SCAN", "starting_structure": "a measured one from the Crystallography Open Database"}, "values": {"largest_r_pm_per_V": 3.1, "largest_n3r_pm_per_V": 23.9, "largest_n3r_over_the_permittivity_along_the_field_pm_per_V": 1.28, "of_the_largest_r": {"light_polarised": "at θ = 44° from z and φ = 0° from x", "field": "at θ = 72° from z and φ = 0° from x", "electrons_part_pm_per_V": 0.29, "ions_part_pm_per_V": 2.81, "clamped_permittivity_along_the_field": 30.6, "vibrations_that_give_most": [{"frequency_cm-1": 77, "part_pm_per_V": 3.25, "kinetic_energy": "45% on O, 29% on Ga and 26% on Pb"}, {"frequency_cm-1": 36, "part_pm_per_V": -0.53, "kinetic_energy": "46% on Ga, 33% on O and 21% on Pb"}]}, "of_the_largest_n3r_over_the_permittivity": {"light_polarised": "at θ = 31° from z and φ = 0° from x", "field": "at θ = 17° from z and φ = −1° from x", "refractive_index": 1.978, "r_pm_per_V": 1.88, "electrons_part_pm_per_V": 0.97, "ions_part_pm_per_V": 0.9, "clamped_permittivity_along_the_field": 11.3, "vibrations_that_give_most": [{"frequency_cm-1": 77, "part_pm_per_V": 0.88, "kinetic_energy": "45% on O, 29% on Ga and 26% on Pb"}, {"frequency_cm-1": 126, "part_pm_per_V": -0.61, "kinetic_energy": "51% on Pb, 34% on Ga and 16% on O"}]}, "r_pm_per_V": {"r51": -2.95, "r33": -1.42, "r42": 0.83, "r13": -0.5, "r23": 0.14}, "electrons_parts_pm_per_V": {"r51": -0.06, "r33": -1.35, "r42": 0.46, "r13": -0.06, "r23": 0.48}, "ions_parts_pm_per_V": {"r51": -2.88, "r33": -0.07, "r42": 0.37, "r13": -0.44, "r23": -0.35}, "refractive_indices_for_light_polarised": {"along a": 1.965, "along b": 1.946, "along c": 1.983}}, "ground_state": {"method": "r²SCAN", "program": "dft", "energy_above_hull_meV_per_atom": 1, "magnetic_order": "none"}, "notes_on_the_results": {"notes": ["The electrons' response keeps r²SCAN's own gap, which is about 4.2 eV on its k-mesh, though a mesh can miss the band edges. The cell is clamped, as above its acoustic resonances, so the part that a piezoelectric strain adds is left out.", "An assumed error of 0.06 eV/Å² in the force constants could change the largest r by about 0.51 pm/V.", "The product n³r is largest for about the same light and field as r."]}, "run_times": {"this_property": ["r²SCAN DFPT Raman tensors and χ⁽²⁾ with their ground state (14 atoms, 18 k-points, 48-point k-mesh for the density and further k-points of its own for the field's response): 46 s on 16 vCPUs (AMD EPYC).", "r²SCAN DFPT Γ-point phonons, permittivity and Born charges with their ground state (14 atoms, 48 k-points, further k-points of its own for the field's response): 37 s on 16 vCPUs (AMD EPYC).", "Together these used 22 vCPU-minutes."]}}